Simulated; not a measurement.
{"formula": "GeS", "space_group": "P6_3mc", "property": "band gap under pressure", "method": {"name": "r²SCAN+rVV10, from cells of slightly less and more volume with the shape and atoms relaxed, at 0 K", "program": "dft", "known_error": "In our tests of r²SCAN on nine mostly stiff crystals without moments, the gap's dE/d ln V was on average 1.0 eV from the measured one and its dE/dP 7 meV per GPa, though a soft crystal's error per GPa can be many times that."}, "notes": ["Its molecules, chains or layers are only weakly bound to one another, so the modulus, and any slope per GPa, is rough."], "caution": "The crystal's structure or ground state is in some doubt; see the notes after the results.", "structure": {"cell": {"a": 3.485, "c": 8.922}, "sites": [["Ge", "2a", 0, 0, 0], ["S", "2b", "1/3", "2/3", 0.1505]], "relaxed_in": "r²SCAN+rVV10", "starting_structure": "a calculated one from the Alexandria database"}, "values": {"gap_slope_with_pressure_meV_per_GPa": -517, "gap_slope_with_log_volume_eV": 9.06, "least_direct_gap_slope_with_log_volume_eV": 6.45, "hydrostatic_bulk_modulus_GPa": 17.5}, "measured": ["Measured on GeS (alpha-SnS type, Pnma): bulk modulus 40.7 GPa."], "ground_state": {"method": "r²SCAN+rVV10", "program": "dft", "energy_above_hull_meV_per_atom": 85, "band_gap_eV": 0.58, "magnetic_order": "none"}, "notes_on_the_results": {"notes": ["With 2% less and more volume (steps of 0.02 in ln V), and the shape and atoms relaxed, the pressure changes by +0.39 and −0.31 GPa, which is a bulk modulus of 17.5 GPa. Each 1% of volume changes a by 0.01% and c by 0.98%.", "The r²SCAN+rVV10 gap changes by −183 meV when squeezed and by +180 meV when stretched, so dE/d ln V is 9.06 eV and dE/dP is −517.1 meV per GPa.", "The least direct gap changes by −131 meV when squeezed and by +127 meV when stretched, so its dE/d ln V is 6.45 eV and its dE/dP is −367.8 meV per GPa.", "The remaining notes are on the crystal's structure and ground state.", "Another structure of this formula, a measured one (COD 2107064) in space group Pnma, lies 65 meV per atom below the crystal.", "At its size, the gap in r²SCAN+rVV10 is typically 20 to 40% too narrow, by our tests, and can be under half the real one."]}, "run_times": {"this_property": ["r²SCAN+rVV10 relaxation in a fixed cell, 5 runs (4 atoms, 605 k-points): from 8 s (1 step) to 20 s (3 steps) on 4 vCPUs (Intel Xeon), summing to 65 s.", "r²SCAN+rVV10 single point with band energies, 3 runs (4 atoms, 324 k-points, bands at 47 k-points): 8 to 12 s each on 4 vCPUs (Intel Xeon), summing to 32 s.", "Together these used 6.5 vCPU-minutes."]}}